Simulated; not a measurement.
{"formula": "CaMgSnO4", "space_group": "Imma", "property": "band gap under pressure", "method": {"name": "r²SCAN, from cells of slightly less and more volume with the shape and atoms relaxed, at 0 K", "program": "dft", "known_error": "In our tests of r²SCAN on nine mostly stiff crystals without moments, the gap's dE/d ln V was on average 1.0 eV from the measured one and its dE/dP 7 meV per GPa, though a soft crystal's error per GPa can be many times that."}, "notes": ["The slopes leave out spin–orbit coupling, which can change them.", "The remaining notes are on the crystal's structure and ground state.", "The gap in r²SCAN is typically 20 to 30% too narrow, by our tests."], "values": {"gap_slope_with_pressure_meV_per_GPa": 37.0, "gap_slope_with_log_volume_eV": -4.78, "least_direct_gap_slope_with_log_volume_eV": -4.97, "hydrostatic_bulk_modulus_GPa": 129}, "structure": {"cell": {"a": 6.365, "b": 6.393, "c": 9.001}, "sites": [["Ca", "4e", 0, 0.25, 0.6356], ["Mg", "4c", 0.25, 0.25, 0.25], ["Sn", "4a", 0, 0, 0], ["O", "8h", 0, 0.0309, 0.2253], ["O", "8i", 0.2171, 0.25, 0.0088]], "relaxed_in": "r²SCAN", "starting_structure": "a calculated one from the Alexandria database"}, "ground_state": {"method": "r²SCAN", "program": "dft", "energy_above_hull_meV_per_atom": 68, "band_gap_eV": 3.19, "band_gap_with_spin_orbit_eV": 3.19, "magnetic_order": "none"}, "notes_on_the_results": {"notes": ["With 2% less and more volume (steps of 0.02 in ln V), and the shape and atoms relaxed, the pressure changes by +2.70 and −2.48 GPa, which is a bulk modulus of 129 GPa. Each 1% of volume changes a by 0.36%, b by 0.25% and c by 0.39%.", "The r²SCAN gap changes by +96 meV when squeezed and by −95 meV when stretched, so dE/d ln V is −4.78 eV and dE/dP is 37.0 meV per GPa.", "The least direct gap changes by +100 meV when squeezed and by −99 meV when stretched, so its dE/d ln V is −4.97 eV and its dE/dP is 38.4 meV per GPa."]}, "run_times": {"this_property": ["r²SCAN relaxation in a fixed cell, 8 runs (14 atoms, 192 k-points): from 7 s (2 steps) to 29 s (4 steps) on 16 vCPUs (AMD EPYC), summing to 88 s.", "r²SCAN single point with band energies, 3 runs (14 atoms, bands at 55 k-points): from 10 s (4×4×4 k-mesh) to 11 s (48 k-points) on 4 vCPUs (AMD EPYC), summing to 32 s.", "Together these used 26 vCPU-minutes."]}}